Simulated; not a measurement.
{"series": "Loss of H from M(MeCp)H3 as a radical, in the gas", "what_changes": "the central atom, M", "about": "These values are gathered from the members' own records, and the series may have further members that aren't given here. A pair of members is compared in the methods that have both. The methods disagree on it if two put it in opposite orders, each by more than any stated margin, and it's otherwise too close to tell if one is within that margin. Signs are counted likewise. A percentage is null where the mean size is within the margin. Agreement between methods doesn't show that they're right.", "quantities": [{"quantity": "the reaction's enthalpy at 298 K, in kJ/mol", "methods_and_checks": ["Single points, in Gaussian bases, on PBE0-D3(BJ) structures, with shared vibrational and spin–orbit terms. CCSD(T) is in a triple-zeta basis, with MP2's correction to quadruple zeta. A member may never have been made. The check that follows covers only the members that are marked as within it. On 30 measured transition metals' bond enthalpies (nearly all to F, Cl or methyl, and none of them to Zr or Hf), ωB97M-V is off by a mean of 18 kJ/mol (4.8%), and passes the marks that were set beforehand."], "members": [{"member": "Ti(MeCp)H3", "ωB97M-V": 230.3, "PBE0-D3(BJ)": 227.3, "r²SCAN-D4": 249.7, "ωB97M(2)": 240.8, "CCSD(T)": 248.3}, {"member": "Zr(MeCp)H3", "ωB97M-V": 309.0, "PBE0-D3(BJ)": 295.2, "r²SCAN-D4": 299.1, "ωB97M(2)": 308.0, "CCSD(T)": 311.3}, {"member": "Hf(MeCp)H3", "ωB97M-V": 334.7, "PBE0-D3(BJ)": 319.4, "r²SCAN-D4": 322.1, "ωB97M(2)": 333.4, "CCSD(T)": 332.6}], "agreement": {"margin": 4.0, "all methods": {"on_each_member's_sign": {"agree": 3, "disagree": 0}, "on_each_pair's_order": {"agree": 3, "disagree": 0}}, "PBE0-D3(BJ) against ωB97M-V": {"on_each_member's_sign": {"agree": 3, "disagree": 0}, "on_each_pair's_order": {"agree": 3, "disagree": 0}, "mean_difference": -10.7, "mean_absolute_difference_as_percent_of_the_mean_size": 3.7, "mean_absolute_difference_in_changes_between_members_as_percent_of_their_mean_size": 11.8}, "r²SCAN-D4 against ωB97M-V": {"on_each_member's_sign": {"agree": 3, "disagree": 0}, "on_each_pair's_order": {"agree": 3, "disagree": 0}, "mean_difference": -1.03, "mean_absolute_difference_as_percent_of_the_mean_size": 4.8, "mean_absolute_difference_in_changes_between_members_as_percent_of_their_mean_size": 30.7}, "ωB97M(2) against ωB97M-V": {"on_each_member's_sign": {"agree": 3, "disagree": 0}, "on_each_pair's_order": {"agree": 3, "disagree": 0}, "mean_difference": 2.73, "mean_absolute_difference_as_percent_of_the_mean_size": 1.5, "mean_absolute_difference_in_changes_between_members_as_percent_of_their_mean_size": 11.3}, "CCSD(T) against ωB97M-V": {"on_each_member's_sign": {"agree": 3, "disagree": 0}, "on_each_pair's_order": {"agree": 3, "disagree": 0}, "mean_difference": 6.07, "mean_absolute_difference_as_percent_of_the_mean_size": 2.6, "mean_absolute_difference_in_changes_between_members_as_percent_of_their_mean_size": 19.3}}}, {"quantity": "the length of the bond that breaks, in Å", "methods_and_checks": ["Relaxed in PBE0-D3(BJ), in the DFT code. On 33 measured gas-phase bond lengths, PBE0-D3(BJ) is off by a mean of 0.009 Å (0.5%), and passes the marks that were set beforehand."], "members": [{"member": "Ti(MeCp)H3", "PBE0-D3(BJ)": 1.714}, {"member": "Zr(MeCp)H3", "PBE0-D3(BJ)": 1.867}, {"member": "Hf(MeCp)H3", "PBE0-D3(BJ)": 1.852}]}]}